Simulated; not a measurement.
{"film": "amorphous In–Ga–Zn oxide (In:Ga:Zn = 2:1:3)", "defect": "one added H", "method": "Plane-wave PAW DFT in VASP 6.6.1, with the potentials In_d, Ga_d_GW, Zn, O and H, at 450 eV, in a periodic amorphous cell of about 72 metal atoms, made self-consistent at the one k-point (¼, ¼, ¼). Each run begins with a rough one in PBEsol, which in a charged cell gives a BRMIX warning, as it starts from neutral atoms. Every run is a single point at a structure that r²SCAN relaxed in our DFT code, in a cell that a learned potential had quenched. A defect's structure is a minimum from a search about one site. It needn't be the lowest there, nor its charge the stable one. The cell has one defect for about 100 O, and a uniform background cancels any charge. Its O are matched to the perfect film's by the least movement, which also names any vacant site, and a distance from the defect is from the nearest of that site and its H. r²SCAN and LAK are meta-GGAs, and HSE06 is a screened hybrid. A quadrupole coupling, as NMR sees it, is C_Q = eQV_zz/h, where V_zz is the largest principal value in size of the electric field gradient at the nucleus, with the atoms at rest and no spin. η is that tensor's asymmetry, from 0 to 1, and near 1 the sign of C_Q means little. Q is 2.85783 for ²H, −25.58 for ¹⁷O, 772 for ¹¹⁵In, 107 for ⁷¹Ga and 122 for ⁶⁷Zn, in mb (Pyykkö, Mol. Phys. 116, 1328, 2018), the last good to 8%. The cores are frozen, so their polarisation is left out. The atoms described are any H, any hydroxyl's O, the nearest metal to any H on metal and, where electrons are trapped, the nearby metal or pair of metals whose spheres gain most s electrons in r²SCAN. Beside an H, those must also match the metals that hold the electrons in our DFT code. If that leaves no O or no metal, the most changed one is added, which is that within 4 Å whose 1s level the defect moves most, up or down. In, Ga and Zn count as bonded to O within 2.65, 2.35 and 2.5 Å, and to H within 2.45, 2.2 and 2.25, and H to O within 1.3.", "film's_making": "The film is modelled by 7 cubic, periodic and stoichiometric cells of 162 atoms, with no surface and no hydrogen of their own. A learned potential cooled each from a melt, at 10 K/ps from 1,900 to 700 K, at no pressure. 3 more of this film's cells were dropped for beginning to crystallise. r²SCAN relaxed the cells to zero pressure, though a cube keeps a shear stress of about 1 GPa, and aged them: it put a vacancy (neutral, and +2) or a proton at each O, or a hydride beside each metal atom, relaxed, undid that and relaxed again, and kept any form that was over 0.04 eV lower with no O–O or metal–metal bond. A wider search can still find lower ones. A sputtered or ALD film isn't made so, and its structure may differ.", "known_errors": "Against PySCF's r²SCAN with all electrons in 11 small molecules, the gradients at In, Ga and Zn were on average 10 to 12% too small with the usual potentials, and 2 to 4% with semicore ones, which free the next s and p shells. With either they were about 4% too small at O, and 3% too large at H. In four cells of amorphous InGaZnO₄, semicore potentials raised In's by 10%, Ga's by 9% and Zn's by 4%. No value here is corrected for that. In five defects' cells with the usual potentials, a cutoff of 600 eV or four k-points moved an element's in r²SCAN by under 1% on average. No larger cell was tried, and no second code has repeated a film.", "lab_check": "Against seven measured couplings of Zn, Ga and O in crystalline oxides and hydroxides, r²SCAN's median miss was 20%, which misses our bar of 15%, LAK's 20% and HSE06's 18%. r²SCAN's were 20 to 26% too small at three Ga, 43% at the one Zn, and up to 17% too large at three O. With semicore potentials, which we tried afterwards, its median miss was 18%. We found none at In or H, or in a film.", "series": "Quadrupole couplings: added H atoms in amorphous In–Ga–Zn oxide (In:Ga:Zn = 2:1:3)", "cell": {"name": "cell 1, site 143", "atoms_with_no_defect": "In24 Ga12 Zn36 O90", "side_Å": 12.56, "film's_density_g/cm³": 6.06}, "charge": "−1", "hydrogen_is": "H on metal", "atoms_within_4_Å_of_the_defect_or_described_below,_by_their_numbers_in_this_cell,_xyz_in_Å": "H 162: 0.00 0.00 0.00; Zn 37: -0.70 -1.40 -0.29; Zn 64: -0.06 0.77 1.46; O 136: 2.12 -0.03 1.00; O 144: -1.18 2.18 0.43; O 161: -1.65 -0.52 -1.99; O 83: 0.83 -2.31 -1.23; In 15: 2.60 -1.19 -0.62; O 102: 1.83 -0.06 -2.44; In 13: -2.03 1.74 -1.51; O 143: -2.31 -1.92 0.62; O 75: -1.36 0.31 2.84; O 76: 1.09 2.33 2.01; Zn 56: 0.43 3.31 0.27; In 8: 0.20 -1.21 -3.16; O 129: 2.13 2.61 -0.35; O 103: 0.84 -1.80 2.84; Ga 25: 2.73 1.74 1.28; O 122: -3.54 0.60 -0.17; O 116: -0.36 2.54 -2.62; In 23: 1.74 2.21 -2.37; In 22: -3.33 -0.04 1.90; Zn 70: -1.01 -1.47 3.46; In 17: -3.58 -1.36 -1.02", "about_this_form": ["This form came from a search for H on metal, which usually isn't the lowest at this charge: in r²SCAN a hydroxyl beside a metal–metal bond is often lower."], "nuclei": [{"nucleus": "²H of atom 162", "is": "an H on metal", "neighbours_(and_how_many_O_each_metal_has)": "Zn at 1.59 Å (3 O), Zn at 1.65 Å (4 O); nearest O at 2.34 and 2.52 Å", "C_Q_MHz": {"r²SCAN": 0.076, "LAK": 0.079, "HSE06": 0.078}, "η": {"r²SCAN": 0.38, "LAK": 0.37, "HSE06": 0.4}}, {"nucleus": "¹⁷O of atom 136", "is": "the most changed O within 4 Å", "neighbours_(and_how_many_O_each_metal_has)": "Ga at 1.90 Å (5 O), In at 2.04 Å (5 O), In at 2.15 Å (6 O), Zn at 2.36 Å (4 O)", "from_the_defect_Å": 2.34, "in_the_perfect_film": "Ga at 1.97 Å (5 O), Zn at 2.05 Å (4 O), In at 2.11 Å (6 O), In at 2.28 Å (5 O)", "moved_from_there_Å": 0.32, "in_the_perfect_film_in_r²SCAN": {"C_Q_MHz": -2.7, "η": 0.76}, "C_Q_MHz": {"r²SCAN": -4.06, "LAK": 3.94, "HSE06": -4.24}, "η": {"r²SCAN": 0.99, "LAK": 0.98, "HSE06": 0.98}}, {"nucleus": "⁶⁷Zn of atom 37", "is": "the nearest metal to an H on metal", "neighbours": "O at 1.92, 2.01 and 2.13 Å; H at 1.59 Å; nearest metal Zn at 2.86 Å", "from_the_defect_Å": 1.59, "in_the_perfect_film": "O at 1.85, 1.88 and 2.09 Å; nearest metal In at 2.94 Å", "moved_from_there_Å": 0.42, "in_the_perfect_film_in_r²SCAN": {"C_Q_MHz": 45.3, "η": 0.96}, "C_Q_MHz": {"r²SCAN": 25.2, "LAK": 25.8, "HSE06": 26.2}, "η": {"r²SCAN": 0.79, "LAK": 0.77, "HSE06": 0.8}}], "other_atoms_within_4_Å": {"columns": "the atom (and its neighbours), its distance from the defect in Å, C_Q in MHz in the perfect film in r²SCAN, the same here in r²SCAN, LAK and HSE06, and η here in r²SCAN", "rows": ["Zn 64 (4 O and 1 H, was 4 O) 1.65 21.4 14.8 15.4 15.3 0.35", "O 144 (InZn3) 2.52 -2.61 -2.99 -2.91 -3.14 0.51", "O 161 (In3Zn2) 2.63 0.80 -0.92 -0.87 -1.07 0.75", "O 83 (In2Zn2) 2.74 3.44 2.36 2.15 2.38 0.49", "In 15 (5 O, was 6 O) 2.92 -184 -152 -151 -161 0.98", "O 102 (In4) 3.05 1.69 -1.16 -1.18 -1.19 0.81", "In 13 (6 O) 3.07 -134 -85 -83 -89 0.61", "O 143 (In2Zn2, was InZn2) 3.07 -3.14 -2.59 -2.54 -2.64 0.53", "O 75 (InZn3) 3.16 -1.58 -1.49 -1.46 -1.44 0.50", "O 76 (GaZn3) 3.26 -1.48 1.58 1.42 1.72 0.69", "Zn 56 (4 O) 3.35 32.3 35.2 35.8 35.6 0.36", "In 8 (6 O) 3.39 111 95 92 98 0.17", "O 129 (InGaZn) 3.39 -3.40 3.81 3.59 3.97 0.87", "O 103 (InGaZn) 3.46 4.73 4.10 3.74 4.37 0.88", "Ga 25 (5 O) 3.49 22.0 14.5 14.6 15.0 0.47", "O 122 (In3Zn) 3.60 4.21 3.21 2.95 3.39 0.36", "O 116 (In2Zn, was In2Zn2) 3.67 -2.81 -3.27 -3.07 -3.56 0.76", "In 23 (6 O) 3.68 -147 -162 -161 -172 0.94", "In 22 (6 O, was 5 O) 3.84 -232 165 163 174 0.77", "Zn 70 (5 O) 3.90 -19.2 19.5 19.9 19.8 0.87", "In 17 (6 O) 3.96 357 284 283 298 0.38"]}, "run_times": ["r²SCAN ground state, with core levels and field gradients, in VASP, 2 runs (162 to 163 atoms): 709 to 809 s each on 16 vCPUs (AMD EPYC).", "LAK ground state, with core levels and field gradients, in VASP (163 atoms): 656 s on 16 vCPUs (Intel Xeon).", "HSE06 ground state, with core levels and field gradients, in VASP (163 atoms): 3,852 s on 16 vCPUs (AMD EPYC)."]}